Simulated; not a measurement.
{"property": "capture of carriers at a defect's level", "host": "wurtzite GaN", "formula": "GaN", "space_group": "P6_3mc", "defect": "Li on a site of Ga next to Mg on a site of Ga", "symbol": "Li_Ga–Mg_Ga", "level": "(0/-1)", "method": "Every value is calculated by DFT, and not measured, in our plane-wave PAW DFT code. Each is under its method's name: the screened hybrid HSE06; DD-r²SCAN, which is r²SCAN with a share of 1/ε∞ = 0.184 of unscreened exact exchange; the middle-range hybrid HISS; or plain r²SCAN, whose gap is too narrow. The cell has 156 sites, on r²SCAN's lattice, with one mean-value k-point and smooth cutoffs centred on 480 eV (HSE06 and HISS) and 510 eV (DD-r²SCAN and r²SCAN). Each charge's start came from a search of many sites, shapes and spins in r²SCAN and HSE06, on an earlier build, or from further HSE06 relaxations that bettered it. HSE06 relaxed those starts. To find two states that a downhill path joins, one charge's structure is then given the other charge and relaxed. Each method relaxed both states at those spins, and followed each along the line through the minima, with closed shells kept unpolarised. Lower electronic states were searched for at both minima's structures, and not at the other points. The points take a looser SCF tolerance than the default, which moved a test's energy by under 0.2 meV. Where the carrier leaves its orbital on the defect, the difference of the two curves is extended as a straight line. Levels have Kumagai and Oba's correction (Phys. Rev. B 89, 195205), and count from that method's own band edges. The ions beyond the cell are added, as a second vibration that a point charge displaces, to the relaxation energies, Huang–Rhys factors, light, barriers and cross-sections. Cross-sections follow Alkauskas, Yan and Van de Walle (Phys. Rev. B 90, 075202), on each method's anharmonic curves. All take HSE06's electron–phonon coupling with the bands within 26 meV of the edge, uncorrected for the cell's charge, and a point charge's Sommerfeld factor at HSE06's harmonic mean mass. That analysis is by our own code. There is no spin–orbit coupling, dispersion term, vibrational entropy or narrowing of the gap by vibrations.", "lab_check": {"result": "This kind missed most of the marks that were set before it was compared with measurements. Only its levels passed. The figures are HSE06's, mostly for Si, Ge and GaN, and no gate oxide or silicon nitride was checked.", "levels": "Passed in HSE06 and DD-r²SCAN, and missed in the other two. 55 of 57 were found, and missed by 0.13 eV on average (10% of the gap), and by up to 0.67. DD-r²SCAN's missed by 0.13, HISS's by 0.18 and r²SCAN's by 0.28. Differences within a host missed by 0.14 eV, which is 90% of their mean size, though those over 0.2 eV had the right sign in 93% of pairs. The only three in oxides (Ga₂O₃ and ZnO) were all about 0.4 eV too shallow (34 to 71% of their depth). HSE06's gaps of GaN and AlN are 8% too narrow, and the other hybrids' 5 to 16% too wide. Oxides' gaps may be further off.", "relaxation_energies": "Missed. 20 were too large by 0.17 eV on average (53% of the measured mean), as an offset and not a factor, and the other hybrids' were larger still. In GaN about 0.07 eV of that comes from how the measured ones are defined. Changes within a host were good to 28%, and those over 0.1 eV had the right sign in 96% of pairs. Ten phonon energies were 37% too low, largely as they leave out the ions beyond the cell.", "light": "Missed. All 16 energies were too low, by 0.45 eV on average (17%; DD-r²SCAN's missed by 12% and HISS's by 11%) and by up to 1.3 in ZnO, though changes over 0.2 eV within a host all had the right sign. Ten widths in GaN were within 11% on average, but their order was unreliable.", "cross_sections": "Missed badly. 30 of 44 got a value. The 16 that release under three times their relaxation energy were off by a median factor of 10, and by up to 10⁵. The other 14 were off by a median factor of about 6,000, and by up to 10¹⁰ or more, nearly all too low, as were all 7 at attractive centres.", "barriers": "Missed. The cross-sections' own had a value for only 11, which missed by 0.02 eV on average, or as much as their size. Of the 16 classical barriers on the curves, 8 were under 0.1 eV, and the rest were 0.12 to 2.3 eV. So a high barrier or a small cross-section here doesn't show that the real capture is slow."}, "known_error": "A random sample, of 69 levels of 25 defects, was repeated in HSE06 in a cell about twice as large, at one k-point. In gaps over 2 eV the levels moved by 0.3% of the gap on average, the relaxation energies by 1.5% of their mean and the barriers by 5% of theirs. In narrower gaps those were 1.3%, 7% and 27%, the last mostly in a few cases. Cross-sections typically moved under twofold, but at worst by over 10⁵ (in Ge). By the later, fuller set of those repeats, about one in nine distances between the minima, and one in seven Huang–Rhys factors, moved by 10% or more. Searching 26 crossings in all coordinates changed their barriers by about 20% of their mean, and lowered 5 by over 0.1 eV. In a small cell, VASP's HSE06 repeated 172 sums of the two relaxation energies to 0.3% of their mean in the wider gaps, and to 0.5% in the narrower. In one more it ended in another electronic state, and was 55% higher. A barrier that rests on an extended curve is rough. Searching 61 defects again, with three times the random moves, found a lower state at 7 of their 183 stable charges (4%).", "definitions": "Q is the mass-weighted distance along the straight line from the higher charge's minimum (x = 0) to the lower's (x = 1). A charge's relaxation energy is its energy at the other's structure above its own minimum. Its phonon energy is from the cell's curvature along Q about that minimum, and its Huang–Rhys factor counts the phonons in its relaxation. A barrier on the curves is the least classical energy at which the two states meet, with the carrier at its band's edge. Tunnelling or a crossing off the line can make a real activation energy far lower, and a repulsive centre's field adds to it. Marcus's is (released − λ)²/4λ, for the mean relaxation energy λ, where the two are within twofold. A capture is inverted if it releases more than the final charge's relaxation energy. Light's energies are vertical ones, between the level and that band's edge. They're given where they lie in the gap and both charges keep the carrier on the defect, and don't show that it glows. A width is at half height, for a Gaussian. It takes one vibration along the line for all those in the cell, and so is narrower than they would give wherever soft and stiff ones both take part. A cross-section is for direct capture by many phonons alone, into one final structure, and is the coefficient over √(3kT/m), with the density-of-states mass. It leaves out capture through excited or hydrogen-like states, other vibrations, Auger capture and light, so a real one can be far larger. The carrier is taken to be in its band, though many oxides trap holes by themselves. A host's atom between the sites, with an empty site beside it, has sometimes just swung aside by about 1 Å, with its bonds whole. A small v is a vacancy.", "notes_with_values_in_HSE06_unless_they_name_another_method": ["Some of these results are doubtful; see the notes after them."], "band_gap_eV": {"HSE06": 3.21, "DD-r²SCAN": 3.69, "HISS": 4.06, "r²SCAN": 2.36}, "level_above_valence_band_eV": {"HSE06": 0.37, "DD-r²SCAN": 0.65, "HISS": 0.76}, "distance_between_the_minima_u½Å": {"HSE06": 1.78, "DD-r²SCAN": 1.85, "HISS": 1.96}, "longest_move_of_an_atom_Å": {"HSE06": 0.19, "DD-r²SCAN": 0.19, "HISS": 0.24}, "part_of_each_relaxation_energy_from_ions_beyond_the_cell_eV": 0.14, "states": [{"charge": 0, "net_spin_μB": 1, "structure_in_HSE06": "One Mg lies on a 4-fold site of Ga, with 4 N at 2.01 to 2.07 Å. One Li lies on a 4-fold site of Ga, with 4 N at 1.92 to 2.24 Å. Those two atoms are 3.17 Å apart.", "relaxation_is_a_rough_one_from_an_extended_curve_in": "HSE06 and DD-r²SCAN", "relaxation_energy_eV": {"HSE06": 0.54, "HISS": 0.76}, "phonon_energy_meV": {"HSE06": 33, "DD-r²SCAN": 35, "HISS": 36}, "Huang_Rhys_factor": {"HSE06": 14.0, "DD-r²SCAN": 16.0, "HISS": 18.0}}, {"charge": -1, "net_spin_μB": 2, "structure_in_HSE06": "One Mg lies on a 4-fold site of Ga, with 4 N at 2.02 to 2.05 Å. One Li lies on a 4-fold site of Ga, with 4 N at 1.93 to 2.28 Å. Those two atoms are 3.32 Å apart.", "relaxation_energy_eV": {"DD-r²SCAN": 0.73, "HISS": 0.9}, "phonon_energy_meV": {"HSE06": 41, "DD-r²SCAN": 42, "HISS": 45}, "Huang_Rhys_factor": {"HSE06": 14.0, "DD-r²SCAN": 16.0, "HISS": 19.0}}], "electron_capture": {"reaction": "Li_Ga–Mg_Ga(0) + e⁻ → Li_Ga–Mg_Ga(-1)", "centre": "neutral", "energy_released_eV": {"HSE06": 2.84, "DD-r²SCAN": 3.04, "HISS": 3.3}, "barrier_rests_on_an_extended_curve_in": "HSE06, DD-r²SCAN and HISS", "barrier_on_the_curves_eV": {"HSE06": "1.1 to 1.9, by whether the extension is straight or follows the carrier's eigenvalue, whose 1.1 is usually the nearer", "DD-r²SCAN": "1.4 to 2.1, by whether the extension is straight or follows the carrier's eigenvalue, whose 1.4 is usually the nearer"}, "Marcus's_barrier_eV": {"HSE06": 2.14, "DD-r²SCAN": 2.03, "HISS": 1.83}, "emitted_light_eV": {"HSE06": 2.2, "DD-r²SCAN": 2.31, "HISS": 2.4}, "its_width_at_0_K_eV": {"DD-r²SCAN": 0.4, "HISS": 0.48}, "doubts_on_the_cross_section": "The coupling was taken at a minimum beyond the stretch over which the curves follow one orbital, so it may be another orbital's.", "direct_multiphonon_cross_section_at_300_K_cm²": {"HISS": "under 1e-24"}, "in_HSE06": {"coupling_eV_per_u½Å": 0.0044, "coupling_taken_at": "Li_Ga–Mg_Ga(0)", "Sommerfeld_factor_at_300_K": 1.0}}, "hole_capture": {"reaction": "Li_Ga–Mg_Ga(-1) + h⁺ → Li_Ga–Mg_Ga(0)", "centre": "attractive", "energy_released_eV": {"HSE06": 0.37, "DD-r²SCAN": 0.65, "HISS": 0.76}, "barrier_rests_on_an_extended_curve_in": "HSE06 and DD-r²SCAN", "barrier_on_the_curves_eV": {"HSE06": 0.02, "DD-r²SCAN": 0.0, "HISS": 0.0}, "Marcus's_barrier_eV": {"HSE06": 0.02, "DD-r²SCAN": 0.0, "HISS": 0.0}, "absorbed_light_that_frees_the_carrier_eV": {"HSE06": 1.01, "DD-r²SCAN": 1.38, "HISS": 1.66}, "doubts_on_the_cross_section": "The coupling was taken at a minimum beyond the stretch over which the curves follow one orbital, so it may be another orbital's. A value over 3.2e-14 cm² passes what s-wave scattering allows at 300 K, so it only shows that the capture is very fast.", "direct_multiphonon_cross_section_at_300_K_cm²": {"HSE06": 5.5e-13, "DD-r²SCAN": 9.8e-13, "HISS": 1.1e-12}, "its_range_among_the_hybrids_in_decades": 0.3, "in_HSE06": {"coupling_eV_per_u½Å": 0.084, "coupling_taken_at": "Li_Ga–Mg_Ga(0)", "Sommerfeld_factor_at_300_K": 12.0, "coefficient_at_300_K_cm³_per_s": 5.5e-06, "cross_section_cm²": {"150 K": 1.2e-12, "450 K": 3.4e-13}, "its_activation_energy_near_300_K_eV": -0.03}}, "agreement_between_methods": {"the_level_lies": {"in the gap's lower half": "HSE06, DD-r²SCAN and HISS"}, "the_electron's_capture_is": {"inverted": "HSE06, DD-r²SCAN and HISS"}, "the_hole's_capture_is": {"not inverted": "HSE06 and HISS", "inverted": "DD-r²SCAN"}, "range_of_λ_among_the_hybrids_as_percent_of_its_mean": 34}, "atoms_in_HSE06": {"orbital_that_takes_the_carrier": "By Löwdin's projections at x = 0.5 and one k-point, which can make like atoms differ, it has 58% on N7 (mostly p), 6% on N8 (mostly p) and 6% on N9 (mostly p), and 9% on the half of the atoms that is furthest from the defect.", "bonds_and_near_distances_that_change_most_Å_from_0_to_-1": ["N7–Li1 2.238 → 1.933", "N6–Li1 2.149 → 2.276", "N5–Li1 2.076 → 2.193", "N7–Ga3 1.952 → 1.888", "Ga1–N7 1.965 → 1.906", "Ga2–N7 1.953 → 1.900"], "columns": "atom | place at x = 0, in Å from the defect's middle | move to x = 1, in Å | moments at x = 0 and 1, in μB | Bader charges likewise", "nearest_atoms": ["Mg1 | -0.79 0.50 1.28 | 0.01 0.00 0.00 | 0.03 0.03 | 1.69 1.69", "Li1 | 0.79 -0.50 -1.28 | 0.17 -0.01 -0.08 | 0.03 0.05 | 0.88 0.88", "N1 | 0.86 -2.31 -1.91 | -0.01 -0.04 -0.01 | 0.02 0.04 | -1.74 -1.74", "N2 | -2.41 -0.51 0.65 | 0.00 0.00 0.00 | 0.00 0.00 | -1.81 -1.81", "N3 | -0.73 2.41 0.66 | 0.00 0.00 0.00 | 0.00 0.00 | -1.81 -1.81", "N4 | -0.72 0.46 3.32 | -0.01 0.01 0.01 | 0.04 0.04 | -1.78 -1.79", "N5 | 0.96 -0.50 0.79 | -0.01 0.00 0.04 | 0.71 0.72 | -1.40 -1.39", "N6 | -0.93 0.59 -1.98 | -0.01 0.00 0.00 | 0.69 0.70 | -1.32 -1.30", "N7 | 2.63 0.57 -1.98 | -0.13 -0.06 0.06 | -0.67 0.04 | -1.31 -1.74", "Ga1 | 2.46 0.46 -3.93 | 0.00 0.01 0.11 | -0.02 0.00 | 1.69 1.68", "Ga2 | 4.10 -0.50 -1.25 | -0.07 0.06 -0.03 | -0.02 0.00 | 1.69 1.68", "Ga3 | 2.45 2.37 -1.24 | 0.02 -0.08 -0.04 | -0.02 0.00 | 1.68 1.69", "N8 | 4.05 3.22 -1.91 | 0.01 0.02 0.00 | -0.05 0.00 | -1.67 -1.69", "N9 | 5.64 0.47 -1.92 | 0.01 0.00 0.01 | -0.04 0.00 | -1.67 -1.69"]}, "curves_in_HSE06": {"columns": "x | Q in u½Å | the cell's energy in eV above its own minimum, of Li_Ga–Mg_Ga(0) | of Li_Ga–Mg_Ga(-1). Brackets mark a point that the curve leaves out, as one charge's electrons are changing their state there or before it, and a dash one that wasn't obtained.", "points": ["-2.45 | -4.37 | 2.589 | (3.291)", "-1.79 | -3.19 | 1.395 | (2.075)", "-1.18 | -2.09 | 0.601 | (1.272)", "-0.59 | -1.06 | 0.152 | (0.805)", "0.00 | 0.00 | 0.000 | (0.496)", "0.25 | 0.45 | 0.025 | 0.310", "0.50 | 0.89 | 0.095 | 0.147", "0.75 | 1.34 | (0.183) | 0.039", "1.00 | 1.78 | (0.229) | 0.000", "1.48 | 2.64 | (0.415) | 0.165", "1.90 | 3.40 | (0.878) | 0.632", "2.30 | 4.11 | (1.675) | 1.437", "2.69 | 4.80 | – | 2.644"]}, "host_crystal": {"primitive_cell_Å": ["3.1839 0.0000 0.0000", "-1.5920 2.7574 0.0000", "0.0000 0.0000 5.1846"], "supercell_matrix": [[3, -1, 1], [-2, -3, 2], [1, -2, -2]], "nearest_image_Å": 12.6, "means_over_directions_in_r²SCAN": {"optical_permittivity": 5.43, "static_permittivity": 9.95, "mean_longitudinal_optical_phonon_meV": 91}, "masses_of_one_band_and_valley_in_HSE06": {"electron": {"density_of_states": 0.2, "harmonic_mean": 0.2}, "hole": {"density_of_states": 1.4, "harmonic_mean": 0.51}}}, "notes_on_the_results": {"notes_with_values_in_HSE06_unless_they_name_another_method": ["This Li_Ga–Mg_Ga(0) lies 0.41 eV above the lowest that was found at that charge, and so is metastable. The level between the two charges' lowest states is at 0.78 eV from the valence band's edge.", "Li_Ga–Mg_Ga(0) has opposed moments, and may be a broken-symmetry stand-in for its true spin state.", "In HSE06, DD-r²SCAN and HISS Li_Ga–Mg_Ga(-1) changes its electronic state on the way to the conduction band, probably as its remaining hole hops to the carrier's atom. Its curve is extended from before that change.", "In HSE06 and DD-r²SCAN the curves leave out one or more points at or between the minima, from where the energy or slope breaks from their trend, so barriers beyond that are less sure.", "In r²SCAN a carrier spread over the cell on relaxing, so there are no values."]}, "run_times": ["HSE06 relaxation and search for lower electronic states in our DFT code, 4 runs (156 atoms): 22 to 53 s each on one H100.", "HSE06 in our DFT code: both charges' relaxations, the points of both curves, and the searches for lower electronic states (156 atoms): 248 s on one H100.", "HSE06 relaxation of the perfect supercell, and band edges in the primitive cell, in our DFT code (156 atoms): 19 s on one H200.", "HSE06 electron–phonon couplings with the band edges in our DFT code (156 atoms): 102 s on one H100.", "DD-r²SCAN in our DFT code: both charges' relaxations, the points of both curves, and the searches for lower electronic states (156 atoms): 292 s on one H100.", "DD-r²SCAN relaxation of the perfect supercell, and band edges in the primitive cell, in our DFT code (156 atoms): 17 s on one H200.", "HISS in our DFT code: both charges' relaxations, the points of both curves, and the searches for lower electronic states (156 atoms): 355 s on one H100.", "HISS relaxation of the perfect supercell, and band edges in the primitive cell, in our DFT code (156 atoms): 28 s on one H200.", "r²SCAN in our DFT code: both charges' relaxations, the points of both curves, and the searches for lower electronic states (156 atoms): 1,313 s on 32 vCPUs (AMD EPYC 9755).", "r²SCAN relaxation of the perfect supercell, and band edges in the primitive cell, in our DFT code (156 atoms): 12 s on one H200."]}